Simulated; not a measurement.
{"property": "binding of a point defect to a dislocation", "host": "GaN", "host_structure": "wurtzite", "dislocation": "threading edge (a-type) dislocation", "burgers_vector": "1/3⟨11-20⟩, 3.18 Å long", "line": "[0001]", "glide_plane": "{1-100}", "form": "5/7 ring (rings as seen along the line)", "defect": "Be in place of Ga", "series": ["Substitutes for Ga, and its vacancy, at the threading edge (a-type) dislocation (5/7 ring) in GaN, by defect", "Be in place of Ga at the dislocations of GaN, by dislocation"], "definition": "The defect's energy in the perfect crystal less that at its best place found at the core, each over the same cell without it, so that a positive value means attraction. The defect is defined by the atoms added and removed, and may take any shape. The main value has the Fermi level 51% of the way up each method's own gap, which is about as near to the middle as the clean cores stay neutral in HSE06, and on each side the charge that HSE06 makes stable there, among those found. The cores' own bands keep their filling.", "cell": "A periodic cell of 680 atoms, 10.4 Å long along the line, has two straight dislocations of opposite sign. Each lies 17 Å from the nearest other, and the cell was strained to cancel its mean stress, except along the line. One dislocation takes the defect.", "method": "Plane-wave PAW DFT in our DFT code, at 0 K, with no vibrations or spin–orbit coupling. Every run has a cutoff of 330 eV (the middle of its fade, and below the program's default for many elements) and Gaussian smearing of 0.01 eV. r²SCAN relaxed the structures, at its own lattice. The values in HSE06 and a dielectric-dependent r²SCAN hybrid (18.4% exact exchange, which is 1/ε∞ in r²SCAN) are single points on those. Each supercell's energy follows our DFT code's search for lower electronic states, magnetic ones included. The reference is a perfect supercell of 672 atoms with the same length along the line. Forces are under 0.02 eV/Å, at the k-point (¼, ¼, ¼). Charged cells have Kumagai and Oba's correction, with r²SCAN's static permittivity (a mean of 9.9), and the two cells are aligned by the potential at the atoms farthest from the cores. A charge counts only where our own test finds its carriers bound to the defect, and not spread through the cell or along a core. A carrier that only a hybrid's own relaxation would trap is missed.", "search": "At the core the learned potential PET-MAD made 62 relaxations, from unlike sites and from random leaps. At each charge of the main search another learned potential relaxed 41 starts. DFT relaxed 29 structures: the lowest of those and some sites picked for their strain or bonding, and at other charges its own lowest and some with a bond opened. The perfect crystal was searched likewise, with 8 in DFT.", "known_errors": "This kind of calculation missed its small check against measurements. In Si, r²SCAN binds neutral O 44% and neutral B 90% more strongly than measured, and neutral Au 53% more weakly, though measurements average over sites. A weaker check of sites, mostly against images of nitride alloys, passed with 9 of 10: in eight cases in GaN, AlN and diamond (four from one experiment) r²SCAN puts the solute on the observed side of the core, as its size alone would, and in GaN it picks the dislocation that gathers more Al, but not the one that gathers more Mg. Binding energies in other hosts, and the charge levels, are unchecked. In 15 repeats, a cell with 1.8 times the atoms changed r²SCAN's binding by 0.025 eV (3%) on average, and by up to 0.08 eV (20%) for a charged dopant in GaAs. In 5, a longer line changed it by 0.016 eV (1%) on average. In 29 random cases, two searches from different seeds, one twice as wide and neither with exchanges of atoms, gave main values within 0.05 eV in 25. For a vacancy and an interstitial in SiC they differed by 0.6 and 0.7 eV (19 and 66%). In 6 cases the energy at some charge differed by over 0.1 eV, so the other charges and the levels are less sure. On 67 bindings in 14 semiconductors, r²SCAN in VASP differed by 0.024 eV (2%) on average, and at most by 0.18 eV (43%), for Cu in InP. That leaves out five in which VASP ended in another spin state, and those in which it gave no value. In 58 tests of r²SCAN, PBEsol and RPBE on small cells, these settings gave forces within 0.5% of those at 600 eV with the default cores.", "charge": {"at_the_core": 1, "in_the_perfect_crystal": -1}, "binding_energy_eV": {"r²SCAN": 1.67, "HSE06": 2.07, "dielectric-dependent r²SCAN hybrid": 1.97}, "agreement": "All find attraction. They span 0.40 eV, or 21% of their mean size.", "by_charge": {"+3": {"r²SCAN at the core": "changes the other dislocation's bonds, probably by passing carriers to it", "r²SCAN in the perfect crystal": "not calculated"}, "+1": {"r²SCAN at the core": "3 N at 1.64–1.75 Å, 0.0 μB", "r²SCAN in the perfect crystal": "leaves holes in a band"}, "0": {"r²SCAN at the core": "3 N at 1.63–1.65 Å, 1.0 μB", "r²SCAN in the perfect crystal": "3 N at 1.72 Å, 1.0 μB, and metastable, as freeing carriers to a band gains 0.09 eV"}, "−1": {"r²SCAN at the core": "3 N at 1.55–1.67 Å, 0.0 μB", "r²SCAN in the perfect crystal": "4 N at 1.83 Å, 0.0 μB", "binding_eV": {"r²SCAN": 1.05, "HSE06": 1.08}}}, "charge_levels": {"about": "Transitions between the charges that count, in eV above the perfect crystal's valence edge, so with no shallow, hydrogen-like ones. HSE06 has only the charges that r²SCAN makes stable, or nearly so, in or near its gap, at the core or in the crystal. The core's are given only within the window in which the clean core stays neutral, as judged by the clean array's bands and by opening a bond to trap two carriers, with like trials of one.", "r²SCAN": {"crystal's_gap": 2.37, "in_the_perfect_crystal": "none found", "window": [1.14, 1.99], "at_the_core": {"+1/0": 1.3, "0/−1": 1.73}, "binding_eV_with_the_Fermi_level_at_the_window's_ends": [1.8, 1.05]}, "HSE06": {"crystal's_gap": 3.21, "in_the_perfect_crystal": {"0/−1": 0.39}, "window": [1.6, 2.8], "at_the_core": {"+1/0": 2.05, "0/−1": 2.22}, "binding_eV_with_the_Fermi_level_at_the_window's_ends": [2.15, 1.08]}}, "by_place": {"about": "r²SCAN's binding at each unlike place that it relaxed, with the charge −1 there and in the perfect crystal.", "columns": ["x from the core's middle (Å)", "y", "the clean site's volume (% over the crystal's)", "nearest atoms", "binding (eV)"], "rows": [[-1.5, -0.3, 12.8, "3 N at 1.55–1.67 Å", 1.05], [1.4, -1.9, -6.4, "4 N at 1.70–1.89 Å", 0.53], [-1.3, -2.0, -6.1, "4 N at 1.69–1.90 Å", 0.52], [0.1, -4.7, -6.9, "4 N at 1.74–1.81 Å", 0.43], [-1.2, -0.1, 12.8, "3 N at 1.70–1.88 Å", -0.01], [1.3, -0.1, 13.2, "3 N at 1.70–1.88 Å", -0.02], [-13.5, 0.7, 0.1, "4 N at 1.81–1.84 Å", -0.03, "between the dislocations"], [0.4, 3.9, 14.3, "3 N at 1.76–1.86 Å", -0.35]]}, "structures_in_r²SCAN": {"about": "Of the main states. Atoms are given in Å from the guest, with z along the line, and at the core y normal to {1-100}. The crystal's nearest neighbours are 1.95 Å apart. A Löwdin charge depends on its basis, and suits only a comparison of the two places.", "clean_core": {"period_ang": 5.18, "in_5.18_ang_of_line": {"rings_of_3_4_5_or_7_atoms": {"4": 1, "5": 2, "7": 2}, "atoms_without_their_four_usual_neighbours": {"Ga bonded to 1 Ga and 3 N": 2, "N bonded to 3 Ga and 1 N": 2}}, "shortest_and_longest_bonds_ang": {"Ga–N": [1.87, 2.1], "Ga–Ga": [2.23, 2.23], "N–N": [1.57, 1.57]}, "least_and_greatest_bond_angle_deg": [81, 135]}, "at_the_core": {"ang_from_the_core's_middle": 1.4, "side": "level with its middle", "clean_site's_Voronoi_volume_percent_over_the_crystal's": 12.8, "clean_site's_neighbours": {"Ga": 1, "N": 3}, "electron's_potential_energy_at_the_clean_site_over_the_far_atoms'_eV": 0.51, "nearest_atoms": "3 N at 1.64–1.75 Å", "ang_off_its_site": 0.46, "host_atoms_that_moved_over_0.3_bonds": 0, "Lowdin_charge_e": 1.55, "moment_added_to_the_cell_muB": 0.0, "charge_correction_eV": 0.06, "atoms": ["Be 0.00 0.00 0.00", "N -0.74 1.28 -0.70", "N 0.04 -1.47 -0.74", "N 0.58 0.12 1.64", "Ga -2.54 0.54 -0.14", "Ga 2.71 0.06 -0.09", "N 2.17 0.15 1.73", "Ga -1.50 -2.45 -0.13", "Ga -0.75 1.39 2.45", "Ga 0.04 -1.63 2.45", "Ga 1.41 -2.65 -0.12", "Ga -0.68 1.36 -2.64", "N -2.45 0.53 1.82", "Ga 0.07 -1.59 -2.67", "Ga -0.38 3.13 -0.10", "N -2.87 -1.28 -0.78", "N 2.86 -1.62 -0.83", "N -1.51 -2.48 1.80", "N 0.68 0.14 -3.37"]}, "in_the_perfect_crystal": {"nearest_atoms": "4 N at 1.83 Å", "ang_off_its_site": 0.0, "host_atoms_that_moved_over_0.3_bonds": 0, "Lowdin_charge_e": 1.56, "moment_added_to_the_cell_muB": 0.0, "charge_correction_eV": 0.05, "atoms": ["Be 0.00 0.00 0.00", "N 1.49 -0.86 -0.60", "N 0.00 1.72 -0.60", "N -1.49 -0.86 -0.60", "N 0.00 0.00 1.83", "Ga 0.00 1.79 2.54", "Ga 1.55 -0.90 2.54", "Ga -1.55 -0.90 2.54", "Ga -1.56 -0.90 -2.54", "Ga 1.56 -0.90 -2.54", "Ga 0.00 1.80 -2.54", "Ga 1.55 2.70 -0.01", "Ga -1.55 2.70 -0.01", "Ga 1.56 -2.70 -0.01", "Ga -3.12 0.00 -0.01", "Ga 3.12 0.00 -0.01", "Ga -1.56 -2.70 -0.01", "N 0.00 0.00 -3.26"]}}, "run_times": ["r²SCAN relaxation of the host alone in the dipole's cell, with a search for lower electronic states, in our DFT code (680 atoms): 716 s on 32 vCPUs (AMD EPYC).", "a search of a defect's sites and shapes, with the learned potential PET-MAD, 2 runs (672 to 680 atoms): 201 to 350 s each on 16 vCPUs (AMD EPYC, Intel Xeon).", "r²SCAN relaxation of the defect in the dipole's cell, with a search for lower electronic states, in our DFT code, 29 runs (680 atoms): 40 to 534 s each on one H100.", "relaxations with a learned potential, and not DFT, 7 runs (672 to 680 atoms): 4 to 21 s each on one shared H100.", "r²SCAN relaxation of the host after the guest has left, in the dipole's cell, with a search for lower electronic states, in our DFT code, 2 runs (680 atoms): 62 to 66 s each on one H100.", "HSE06 single point of the defect in the dipole's cell, with a search for lower electronic states, in our DFT code, 3 runs (680 atoms): 88 to 91 s each on one H100.", "HSE06 single point of the host alone in the dipole's cell, with a search for lower electronic states, in our DFT code (680 atoms): 82 s on one H200.", "r²SCAN relaxation of carriers that the clean core traps, in the dipole's cell, with a search for lower electronic states, in our DFT code, 8 runs (680 atoms): 849 to 7,930 s each on 32 vCPUs (AMD EPYC, Intel Xeon).", "HSE06 single point of carriers that the clean core traps, in the dipole's cell, with a search for lower electronic states, in our DFT code (680 atoms): 81 s on one H200.", "HSE06 single point of carriers that the clean core traps, in the dipole's cell, with a search for lower electronic states, in our DFT code, which lacked memory, which ended unfinished, 2 runs: 1,115 to 1,373 s each on 60 vCPUs (Intel Xeon).", "HSE06 single point of carriers that the clean core traps, in the dipole's cell, with a search for lower electronic states, in our DFT code (680 atoms): 106 s on one H100.", "HSE06 single point of carriers that the clean core traps, in the dipole's cell, with a search for lower electronic states, in our DFT code (680 atoms): 3,462 s on 32 vCPUs (Intel Xeon).", "dielectric-dependent r²SCAN hybrid single point of the defect in the dipole's cell, with a search for lower electronic states, in our DFT code (680 atoms): 110 s on one H100.", "dielectric-dependent r²SCAN hybrid single point of the host alone in the dipole's cell, with a search for lower electronic states, in our DFT code (680 atoms): 101 s on one H200.", "r²SCAN relaxation of the host alone in the perfect supercell, with a search for lower electronic states, in our DFT code (672 atoms): 531 s on 32 vCPUs (AMD EPYC).", "r²SCAN relaxation of the defect in the perfect supercell, with a search for lower electronic states, in our DFT code, 8 runs (672 atoms): 37 to 81 s each on one H100.", "HSE06 single point of the defect in the perfect supercell, with a search for lower electronic states, in our DFT code, 2 runs (672 atoms): 82 to 86 s each on one H100.", "HSE06 single point of the host alone in the perfect supercell, with a search for lower electronic states, in our DFT code (672 atoms): 81 s on one H100.", "dielectric-dependent r²SCAN hybrid single point of the defect in the perfect supercell, with a search for lower electronic states, in our DFT code (672 atoms): 106 s on one H100.", "dielectric-dependent r²SCAN hybrid single point of the host alone in the perfect supercell, with a search for lower electronic states, in our DFT code (672 atoms): 99 s on one H200."]}